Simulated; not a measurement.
{"formula": "Ba2AgGa4Ge3", "space_group": "P-4m2", "property": "optical response and colour of a metal", "method": {"name": "r²SCAN", "program": "dft", "known_error": "In our tests on 21 metals, its reflectance near 633 nm missed the measured one by 4 percentage points in the median, but by 19 to 28 in copper, TiN and AuAl₂, and in an earlier test by 38 in VN."}, "notes": ["The spectrum is that of independent particles, without local fields or spin–orbit coupling. The free electrons' damping isn't calculated, but taken as 0.1 eV. The transitions between bands are smeared by 0.1 eV, and their lifetimes, which would smooth peaks and dips, are left out.", "A reflectance is a flat surface's at normal incidence, and the colour is that of its mirror reflection in daylight. They and ε are means over polarisations. The film is free-standing and has that mean ε, and the sunlight is AM1.5G. The sphere is far smaller than the wavelength, and a value for a range is a mean over photon energy. The dip is the lowest clear local minimum from 390 to 750 nm, and its place is only rough.", "The lowest plasmon is taken as the first energy at which ε₁ rises through zero with an ε₂ under 2, or under 5 if that zero is sharp. The strongest peak of energy loss can lie far higher. Over 8 eV ε₁ often grazes zero, so the plasmon can be many eV wide, and another zero could have counted. Its energy hasn't been tested against measurement."], "structure": {"cell": {"a": 4.69, "c": 10.447}, "sites": [["Ba", "2g", 0, 0.5, 0.2504], ["Ag", "1a", 0, 0, 0], ["Ga", "1c", 0.5, 0.5, 0.5], ["Ga", "1d", 0, 0, 0.5], ["Ga", "2g", 0, 0.5, 0.8748], ["Ge", "1b", 0.5, 0.5, 0], ["Ge", "2g", 0, 0.5, 0.6235]], "relaxed_in": "r²SCAN", "starting_structure": "a calculated one from the Alexandria database"}, "values": {"unscreened_plasma_energy_of_free_electrons_eV": 3.6, "least_unscreened_plasma_energy_over_polarisations_eV": 1.5, "polarisation_of_plasmon_and_onset": "across c", "lowest_plasmon_eV": 12.17, "interband_onset_eV": null, "reflectance_percent": {"450 nm": 57, "550 nm": 53, "633 nm": 56, "650 nm": 58}, "permittivity_at_633_nm": {"ε1": -1.6, "ε2": 20}, "dip_in_reflectance": {"wavelength_nm": 550, "reflectance_percent": 53}, "interband_ε2": {"0.5 eV": 75, "0.75 eV": 38, "1 eV": 31, "1.25 eV": 26, "1.5 eV": 28, "2 eV": 20, "3 eV": 17, "5 eV": 6.0}, "plasmonic_quality_−ε1/ε2_at_633_nm": 0.08, "colour_CIELAB": {"L*": 79, "a*": 2, "b*": -2, "C*": 3}, "sunlight_absorbed_by_an_opaque_piece_percent": 40, "daylight_through_a_10_nm_film_percent": 22, "width_of_hyperbolic_range_eV": 0.0, "absorption_of_a_small_sphere_in_water_um2_per_um3": {"400 to 700 nm": 13, "700 to 1350 nm": 4.7}, "mean_interband_ε2_from_800_to_2500_nm": 35}, "ground_state": {"method": "r²SCAN", "program": "dft", "energy_above_hull_meV_per_atom": 76, "magnetic_order": "none"}, "notes_on_the_results": {"notes": ["The free electrons' plasma energy is 3.60 eV (4.3 across c and 1.5 along c). The plasmon is given for light polarised across c, where the crystal conducts best. That polarisation's ε₁ first rises through zero at 1.44 eV, but with an ε₂ of 26 that is too damped to count as a plasmon. The lowest zero that is sharp, or has little loss, is the plasmon at 12.17 eV.", "For light polarised across c, the ε₂ of the transitions between bands is already over 1 at 0.3 eV, the lowest energy that is looked at, so no onset is given. A clear window, in which it stays under 1 just above the plasmon, is looked for only where the plasmon lies under 5 eV.", "At 633 nm, by axis, ε is −4.5 + 19i across c and 4.1 + 24i along c. Depending on the polarisation, it reflects 58% across c and 54% along c, a contrast of 4 points.", "The absorption of a small sphere of it in water has no strong, clear peak between 0.5 and 5 eV, but rises to 88 μm² per μm³ by 5 eV. The sphere's plasmon needs ε₁ near −3.5 and a small ε₂.", "From 1.49 eV to 2.72 eV, ε₁ is negative for one polarisation and positive for another, and that is the widest of several such stretches. But to count as hyperbolic it has to be larger in size than ε₂ in both, and no such range is 0.05 eV wide. Within that stretch it comes nearest at 1.78 eV, where ε is −7.4 + 24i across c and 7.8 + 26i along c."]}, "run_times": {"this_property": ["r²SCAN single point with independent-particle optics (10 atoms, 294 k-points, 147-point k-mesh for the optics, 143 bands, k·p interpolation between the k-points): 91 s on 4 vCPUs (AMD EPYC)."]}}